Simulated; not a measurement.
{"formula": "Ba7GeN6", "space_group": "Pbcn", "property": "electric field gradients and quadrupole couplings", "method": {"name": "r²SCAN", "program": "dft", "known_error": "In our tests on 74 crystals, 83 quadrupole couplings of various elements lay typically 10% from the measured ones, and within 25% four times in five, though small ones can be far off."}, "notes": ["The gradients are for atoms at rest. Vzz is the tensor's principal value of largest size. A coupling is the size of eQVzz/h, for the isotope's tabulated quadrupole moment Q (Stone, IAEA, INDC(NDS)-0833, 2021). A site's number counts its element's sites in the structure's order.", "The remaining notes are on the crystal's structure and ground state.", "The gap in r²SCAN is typically 20 to 30% too narrow, by our tests."], "caution": "Some of these results are doubtful; see the notes after them.", "structure": {"cell": {"a": 12.375, "b": 6.919, "c": 14.418}, "sites": [["Ba", "4c", 0, 0.0741, 0.25], ["Ba", "8d", 0.0369, 0.242, 0.5183], ["Ba", "8d", 0.2102, 0.3994, 0.1285], ["Ba", "8d", 0.2225, 0.3518, 0.8734], ["Ge", "4c", 0, 0.5861, 0.25], ["N", "8d", 0.0423, 0.4262, 0.3529], ["N", "8d", 0.1188, 0.2506, 0.7111], ["N", "8d", 0.1641, 0.109, 0.0012]], "relaxed_in": "r²SCAN", "starting_structure": "a calculated one from the Alexandria database"}, "values": {"sites": {"Ba1": {"Vzz_1e21_V_per_m2": -33.5, "asymmetry": 0.14, "isotope": "137Ba", "quadrupole_coupling_size_MHz": 191, "highest_NQR_line_MHz": 95.8}, "Ba2": {"Vzz_1e21_V_per_m2": -14.0, "asymmetry": 0.78, "isotope": "137Ba", "quadrupole_coupling_size_MHz": 79.8, "highest_NQR_line_MHz": 43.8}, "Ba3": {"Vzz_1e21_V_per_m2": 14.8, "asymmetry": 0.56, "isotope": "137Ba", "quadrupole_coupling_size_MHz": 84.2, "highest_NQR_line_MHz": 44.3}, "Ba4": {"Vzz_1e21_V_per_m2": -20.0, "asymmetry": 0.34, "isotope": "137Ba", "quadrupole_coupling_size_MHz": 114, "highest_NQR_line_MHz": 58.2}, "Ge": {"Vzz_1e21_V_per_m2": -0.84, "asymmetry": 0.89, "isotope": "73Ge", "quadrupole_coupling_size_MHz": 3.99, "highest_NQR_line_MHz": 0.62}, "N1": {"Vzz_1e21_V_per_m2": 3.26, "asymmetry": 0.75, "Vzz_axis": "towards a neighbouring Ge", "isotope": "14N", "quadrupole_coupling_size_MHz": 1.61, "highest_NQR_line_MHz": 1.51}, "N2": {"Vzz_1e21_V_per_m2": 3.62, "asymmetry": 0.32, "Vzz_axis": "towards a neighbouring Ge", "isotope": "14N", "quadrupole_coupling_size_MHz": 1.79, "highest_NQR_line_MHz": 1.49}, "N3": {"Vzz_1e21_V_per_m2": -1.62, "asymmetry": 0.48, "Vzz_axis": "at 47° to its shortest bond (to Ba)", "isotope": "14N", "quadrupole_coupling_size_MHz": 0.8, "highest_NQR_line_MHz": 0.697}}}, "ground_state": {"method": "r²SCAN", "program": "dft", "energy_above_hull_meV_per_atom": 27, "magnetic_order": "none"}, "notes_on_the_results": {"notes": ["By Löwdin's projections, N1's p orbital along the axis of Vzz holds 1.30 electrons, and the two across it 1.46 each on average; N2's p orbital along the axis of Vzz holds 1.30 electrons, and the two across it 1.47 each on average; N3's p orbital along the axis of Vzz holds 1.40 electrons, and the two across it 1.35 each on average. These counts move charge from anions to cations, so they compare only between sites with like neighbours, and to about 0.03 electron. In our tests an imbalance of under 0.2 electron followed the gradient poorly.", "Where the asymmetry is near 1, Vzz's sign and axis say little."]}, "run_times": {"this_property": ["r²SCAN single point with electric field gradients (56 atoms, 32 k-points): 55 s on 16 vCPUs (Intel Xeon).", "r²SCAN single point (56 atoms, 32 k-points): 87 s on 16 vCPUs (Intel Xeon).", "Together these used 38 vCPU-minutes."]}}